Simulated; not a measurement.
{"formula": "Cu2ZrTe2Se", "space_group": "C2/m", "property": "Bader charges", "method": {"name": "r²SCAN, with Bader's analysis of the density", "program": "our DFT code", "known_error": "In our tests on over 100 crystals, our DFT code's and VASP's mean charges of an element differed by 0.01 e in the median, and by about 0.3 e at most, in perchlorates, where our DFT code's match a calculation with all the electrons."}, "notes": ["Sites are numbered by element in the order of the structure's list, and are given only where an element's atoms differ by 0.05 e or more.", "A Bader charge is not an oxidation state: in a salt it's usually smaller, and in an alloy it also counts how the atoms share the space.", "Our own script averages the atoms' charges, and gives any maximum of the density on a bond between two like atoms of a non-metal or metalloid to those atoms.", "Electrons between the atoms, as in an electride, count as an atom's unless the density has a maximum there.", "The values leave out spin–orbit coupling.", "The remaining notes are on the crystal's structure and ground state.", "r²SCAN puts Cu's and Ag's filled d levels too high, so such a compound's gap is typically 0.6 to 1.1 eV too narrow, and can close."], "structure": {"cell": {"a": 20.601, "b": 4.03, "c": 7.266, "beta": 102.05}, "sites": [["Cu", "4i", 0.0516, 0, 0.1434], ["Cu", "4i", 0.2853, 0, 0.5801], ["Zr", "4i", 0.3559, 0, 0.9633], ["Te", "4i", 0.0716, 0, 0.7989], ["Te", "4i", 0.2503, 0, 0.2186], ["Se", "4i", 0.4065, 0, 0.6735]], "relaxed_in": "r²SCAN", "starting_structure": "a calculated one from the Open Quantum Materials Database"}, "values": {"mean_charges_e": {"Cu": 0.21, "Zr": 1.77, "Te": -0.72, "Se": -0.74}, "charges_of_unlike_sites_e": {"Te1": -0.69, "Te2": -0.76}, "mean_basin_volumes_Å3": {"Cu": 14.8, "Zr": 14.6, "Te": 36.4, "Se": 30.5}}, "ground_state": {"method": "r²SCAN", "program": "our DFT code", "energy_above_hull_meV_per_atom": 21, "magnetic_order": "none"}, "run_times": {"this_property": ["Our DFT code, r²SCAN single point with Bader charges (12 atoms, 336 k-points): 28 s on 16 vCPUs (AMD EPYC)."]}}